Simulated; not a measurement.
{"series": "Ions by the loss of X from TaHX, in the gas", "what_changes": "the ligand X", "about": "These values are gathered from the members' own records, and the series may have further members that aren't given here. A pair of members is compared in the methods that have both. The methods disagree on it if two put it in opposite orders, each by more than any stated margin, and it's otherwise too close to tell if one is within that margin. Signs are counted likewise. A percentage is null where the mean size is within the margin. Agreement between methods doesn't show that they're right.", "quantities": [{"quantity": "the threshold at 0 K of dissociative attachment, with the electron on what is lost, in eV", "methods_and_checks": ["A threshold is the least energy that an electron has to bring for the parts at rest, with no barrier or resonance calculated, and a negative one means that the step gives out energy. Single points in PySCF, in a triple-zeta basis with diffuse functions (quadruple zeta for CCSD(T)), on ωB97X-D3(BJ) structures, with a shared spin–orbit shift and, unless the value is vertical, zero-point energy. A member may never have been made. Each ion has the lowest form that any start reached. Other isomers weren't searched for, and may lie lower. Thresholds of attachment aren't checked against measurements."], "members": [{"member": "e⁻ + TaH2 → TaH + H⁻ (X = H)", "note": "The methods disagree on the spin of TaH: the quintet is lower in PBE0-D3(BJ) and r²SCAN-D4, by up to 0.21 eV. The relaxed TaH is taken as the triplet in every method. The doublet of TaH2 lies too close to its quartet to be sure of its spin.", "ωB97M-V": 1.96, "PBE0-D3(BJ)": 2.37, "r²SCAN-D4": 2.23, "B2GP-PLYP-D3(BJ)": 2.19, "CCSD(T)": 1.97}, {"member": "e⁻ + TaHF → TaH + F⁻ (X = F)", "note": "The methods disagree on the spin of TaH: the quintet is lower in PBE0-D3(BJ) and r²SCAN-D4, by up to 0.21 eV. The relaxed TaH is taken as the triplet in every method. The spin–orbit shift, which is only rough for a transition metal's ions, is 0.32 eV for this value. Its own record has more doubts.", "ωB97M-V": 2.93, "PBE0-D3(BJ)": 3.26, "r²SCAN-D4": 3.23, "B2GP-PLYP-D3(BJ)": 2.99, "CCSD(T)": 2.95}, {"member": "e⁻ + TaHCl → TaH + Cl⁻ (X = Cl)", "note": "The methods disagree on the spin of TaH: the quintet is lower in PBE0-D3(BJ) and r²SCAN-D4, by up to 0.21 eV. The relaxed TaH is taken as the triplet in every method. The spin–orbit shift, which is only rough for a transition metal's ions, is 0.32 eV for this value. Its own record has more doubts.", "ωB97M-V": 1.13, "PBE0-D3(BJ)": 1.5, "r²SCAN-D4": 1.41, "B2GP-PLYP-D3(BJ)": 1.31, "CCSD(T)": 1.19}], "agreement": {"margin": 0.05, "all methods": {"on_each_member's_sign": {"agree": 3, "disagree": 0}, "on_each_pair's_order": {"agree": 3, "disagree": 0}}, "PBE0-D3(BJ) against ωB97M-V": {"on_each_member's_sign": {"agree": 3, "disagree": 0}, "on_each_pair's_order": {"agree": 3, "disagree": 0}, "mean_difference": 0.37, "mean_absolute_difference_as_percent_of_the_mean_size": 18.4, "mean_absolute_difference_in_changes_between_members_as_percent_of_their_mean_size": 4.4}, "r²SCAN-D4 against ωB97M-V": {"on_each_member's_sign": {"agree": 3, "disagree": 0}, "on_each_pair's_order": {"agree": 3, "disagree": 0}, "mean_difference": 0.283, "mean_absolute_difference_as_percent_of_the_mean_size": 14.1, "mean_absolute_difference_in_changes_between_members_as_percent_of_their_mean_size": 1.7}, "B2GP-PLYP-D3(BJ) against ωB97M-V": {"on_each_member's_sign": {"agree": 3, "disagree": 0}, "on_each_pair's_order": {"agree": 3, "disagree": 0}, "mean_difference": 0.157, "mean_absolute_difference_as_percent_of_the_mean_size": 7.8, "mean_absolute_difference_in_changes_between_members_as_percent_of_their_mean_size": 9.4}, "CCSD(T) against ωB97M-V": {"on_each_member's_sign": {"agree": 3, "disagree": 0}, "on_each_pair's_order": {"agree": 3, "disagree": 0}, "mean_difference": 0.03, "mean_absolute_difference_as_percent_of_the_mean_size": 1.5, "mean_absolute_difference_in_changes_between_members_as_percent_of_their_mean_size": 2.8}}}, {"quantity": "the threshold at 0 K of dissociative ionisation, in eV", "methods_and_checks": ["A threshold is the least energy that an electron has to bring for the parts at rest, with no barrier or resonance calculated, and a negative one means that the step gives out energy. Single points in PySCF, in a triple-zeta basis with diffuse functions (quadruple zeta for CCSD(T)), on ωB97X-D3(BJ) structures, with a shared spin–orbit shift and, unless the value is vertical, zero-point energy. A member may never have been made. Each ion has the lowest form that any start reached. Other isomers weren't searched for, and may lie lower. The check that follows covers only the members that are marked as within it. On 16 measured thresholds of dissociative ionisation (of halomethanes, three hydrides and three carbonyls), ωB97M-V is off by a mean of 0.25 eV (2.1%), which passes the limit of 3% that was set beforehand, as do its trends."], "members": [{"member": "e⁻ + TaH2 → TaH⁺ + H + 2 e⁻ (X = H)", "note": "The doublet of TaH2 lies too close to its quartet to be sure of its spin.", "ωB97M-V": 10.05, "PBE0-D3(BJ)": 10.05, "r²SCAN-D4": 10.12, "B2GP-PLYP-D3(BJ)": 9.92, "CCSD(T)": 10.01}, {"member": "e⁻ + TaHF → TaH⁺ + F + 2 e⁻ (X = F)", "note": "The doublet of TaHF lies too close to its quartet to be sure of its spin.", "ωB97M-V": 13.59, "PBE0-D3(BJ)": 13.57, "r²SCAN-D4": 13.73, "B2GP-PLYP-D3(BJ)": 13.56, "CCSD(T)": 13.62}, {"member": "e⁻ + TaHCl → TaH⁺ + Cl + 2 e⁻ (X = Cl)", "note": "The doublet of TaHCl lies too close to its quartet to be sure of its spin.", "ωB97M-V": 12.05, "PBE0-D3(BJ)": 12.12, "r²SCAN-D4": 12.2, "B2GP-PLYP-D3(BJ)": 12.04, "CCSD(T)": 12.04}], "agreement": {"margin": 0.05, "all methods": {"on_each_member's_sign": {"agree": 3, "disagree": 0}, "on_each_pair's_order": {"agree": 3, "disagree": 0}}, "PBE0-D3(BJ) against ωB97M-V": {"on_each_member's_sign": {"agree": 3, "disagree": 0}, "on_each_pair's_order": {"agree": 3, "disagree": 0}, "mean_difference": 0.0167, "mean_absolute_difference_as_percent_of_the_mean_size": 0.3, "mean_absolute_difference_in_changes_between_members_as_percent_of_their_mean_size": 2.5}, "r²SCAN-D4 against ωB97M-V": {"on_each_member's_sign": {"agree": 3, "disagree": 0}, "on_each_pair's_order": {"agree": 3, "disagree": 0}, "mean_difference": 0.12, "mean_absolute_difference_as_percent_of_the_mean_size": 1.0, "mean_absolute_difference_in_changes_between_members_as_percent_of_their_mean_size": 2.3}, "B2GP-PLYP-D3(BJ) against ωB97M-V": {"on_each_member's_sign": {"agree": 3, "disagree": 0}, "on_each_pair's_order": {"agree": 3, "disagree": 0}, "mean_difference": -0.0567, "mean_absolute_difference_as_percent_of_the_mean_size": 0.5, "mean_absolute_difference_in_changes_between_members_as_percent_of_their_mean_size": 3.4}, "CCSD(T) against ωB97M-V": {"on_each_member's_sign": {"agree": 3, "disagree": 0}, "on_each_pair's_order": {"agree": 3, "disagree": 0}, "mean_difference": -0.00667, "mean_absolute_difference_as_percent_of_the_mean_size": 0.2, "mean_absolute_difference_in_changes_between_members_as_percent_of_their_mean_size": 2.0}}}, {"quantity": "the threshold at 0 K of dissociative attachment, with the electron on what remains, in eV", "methods_and_checks": ["A threshold is the least energy that an electron has to bring for the parts at rest, with no barrier or resonance calculated, and a negative one means that the step gives out energy. Single points in PySCF, in a triple-zeta basis with diffuse functions (quadruple zeta for CCSD(T)), on ωB97X-D3(BJ) structures, with a shared spin–orbit shift and, unless the value is vertical, zero-point energy. A member may never have been made. Each ion has the lowest form that any start reached. Other isomers weren't searched for, and may lie lower. Thresholds of attachment aren't checked against measurements."], "members": [{"member": "e⁻ + TaH2 → TaH⁻ + H (X = H)", "note": "The doublet of TaH2 lies too close to its quartet to be sure of its spin.", "ωB97M-V": 2.02, "PBE0-D3(BJ)": 2.07, "r²SCAN-D4": 2.14, "B2GP-PLYP-D3(BJ)": 2.05, "CCSD(T)": 1.89}, {"member": "e⁻ + TaHF → TaH⁻ + F (X = F)", "note": "The doublet of TaHF lies too close to its quartet to be sure of its spin.", "ωB97M-V": 5.56, "PBE0-D3(BJ)": 5.59, "r²SCAN-D4": 5.75, "B2GP-PLYP-D3(BJ)": 5.69, "CCSD(T)": 5.5}, {"member": "e⁻ + TaHCl → TaH⁻ + Cl (X = Cl)", "note": "The doublet of TaHCl lies too close to its quartet to be sure of its spin.", "ωB97M-V": 4.02, "PBE0-D3(BJ)": 4.14, "r²SCAN-D4": 4.22, "B2GP-PLYP-D3(BJ)": 4.17, "CCSD(T)": 3.92}], "agreement": {"margin": 0.05, "all methods": {"on_each_member's_sign": {"agree": 3, "disagree": 0}, "on_each_pair's_order": {"agree": 3, "disagree": 0}}, "PBE0-D3(BJ) against ωB97M-V": {"on_each_member's_sign": {"agree": 3, "disagree": 0}, "on_each_pair's_order": {"agree": 3, "disagree": 0}, "mean_difference": 0.0667, "mean_absolute_difference_as_percent_of_the_mean_size": 1.7, "mean_absolute_difference_in_changes_between_members_as_percent_of_their_mean_size": 2.5}, "r²SCAN-D4 against ωB97M-V": {"on_each_member's_sign": {"agree": 3, "disagree": 0}, "on_each_pair's_order": {"agree": 3, "disagree": 0}, "mean_difference": 0.17, "mean_absolute_difference_as_percent_of_the_mean_size": 4.4, "mean_absolute_difference_in_changes_between_members_as_percent_of_their_mean_size": 2.3}, "B2GP-PLYP-D3(BJ) against ωB97M-V": {"on_each_member's_sign": {"agree": 3, "disagree": 0}, "on_each_pair's_order": {"agree": 3, "disagree": 0}, "mean_difference": 0.103, "mean_absolute_difference_as_percent_of_the_mean_size": 2.7, "mean_absolute_difference_in_changes_between_members_as_percent_of_their_mean_size": 3.4}, "CCSD(T) against ωB97M-V": {"on_each_member's_sign": {"agree": 3, "disagree": 0}, "on_each_pair's_order": {"agree": 3, "disagree": 0}, "mean_difference": -0.0967, "mean_absolute_difference_as_percent_of_the_mean_size": 2.5, "mean_absolute_difference_in_changes_between_members_as_percent_of_their_mean_size": 2.0}}}]}